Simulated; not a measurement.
{"title": "Sn dissolved in TiN", "series": ["Guests in TiN, between the sites", "Guests in TiN, on the N site", "Guests in TiN, on the Ti site", "Sn in conducting nitrides, between the sites", "Sn in conducting nitrides, on a metal's site", "Sn in conducting nitrides, on a non-metal's site"], "method": "Plane-wave PAW DFT in our DFT code, in a neutral periodic cell of the ideal crystal, of fixed size, at 0 K, with no zero-point energy or spin–orbit coupling. The learned potential PET-OMat-S 1.0 proposed starting structures, and gives none of the values. r²SCAN relaxed them with quicker settings: a 2×2×2 k-mesh, a smearing of 0.2 eV, coarser grids, larger cores for a host's late metals, and plane waves that fade out around 390 eV. r²SCAN's energies are single points at those structures, on a 6×6×6 mesh (interpolated from a coarser one) with that cutoff at 510 eV and a search for lower electronic and magnetic states, and are extrapolated from a smearing of 0.1 eV to none. PBEsol, RPBE and optB86b-vdW gave single points on the coarse mesh, with spin only where r²SCAN has moments and with those structures stretched to each one's own lattice, and take r²SCAN's correction for the mesh.", "definitions": "A solution energy is that of putting one guest atom in the crystal, and is positive where that costs energy. The guest comes from white (β) Sn. A removed host atom goes to a reservoir at either of two limits. Each is where the host meets that pure element (hexagonal close-packed Ti; N₂ gas) or, if that comes first, where the other element's vacancies cost nothing. Each method has its own limits, which are named as in r²SCAN. These are outer bounds, which ignore antisites, the host's other compounds and any that the guest would form. A relaxation volume is by how much the defect would swell a free crystal, from the cell's pressure. The strain energy is roughly what that swelling would take off the solution energy, and hasn't been taken off. A route's highest saddle includes the making of any vacancy, and so is its activation energy in equilibrium, along its easiest direction. Routes and sites that aren't listed aren't compared, and may be lower.", "known_errors": "These solution energies haven't been checked against measurements. Interstitials' barriers in compounds haven't been checked against measurements. In compounds, activation energies were on average 51% off the measured ones, and 9 of 10 were too high. That misses our mark for the values. In tests, a final mesh 1.6 times as dense moved 9 solution energies by 0.03 eV on average (0.9% of their size, and 0.06 eV at most). Cells of twice the size moved 15 solution energies by 0.05 eV on average (1.4% of their size, and 0.19 eV at most). VASP in our DFT code's place moved 9 solution energies by 0.01 eV on average (0.3% of their size, and 0.03 eV at most).", "host": {"name": "TiN", "structure": "rock salt", "space_group": "Fm-3m (225)", "r²SCAN lattice constants, Å": [4.232, 4.232, 4.232], "r²SCAN bulk modulus, GPa": 296, "supercell": "128 sites, at least 11.97 Å from their images", "formation energy, eV per atom": {"r²SCAN": -1.95, "PBEsol": -1.93, "RPBE": -1.52, "optB86b-vdW": -1.94}, "r²SCAN mean Bader charges, e": {"Ti": 1.83, "N": -1.83}, "r²SCAN chemical potentials, in eV from the pure elements'": {"Ti-rich (where N vacancies cost nothing)": {"Ti": -0.89, "N": -3.01}, "N-rich (where Ti vacancies cost nothing)": {"Ti": -3.11, "N": -0.8}}}, "sites": {"on the Ti site": {"solution energy, eV": {"against pure Ti": {"r²SCAN": 6.87, "PBEsol": 6.91, "RPBE": 6.61, "optB86b-vdW": 6.93}, "Ti-rich (where N vacancies cost nothing)": {"r²SCAN": 5.98, "PBEsol": 5.82, "RPBE": 5.63, "optB86b-vdW": 5.98}, "N-rich (where Ti vacancies cost nothing)": {"r²SCAN": 3.77, "PBEsol": 3.28, "RPBE": 3.86, "optB86b-vdW": 3.47}}, "agreement": "r²SCAN, PBEsol, RPBE and optB86b-vdW put its value against pure Ti from 6.61 to 6.93 eV, a spread of 5% of r²SCAN's value.", "in r²SCAN": {"guest's nearest atoms' distances, Å": {"N": [2.14, 2.14, 2.14, 2.14, 2.14, 2.14]}, "guest's Bader charge, e": 2.22, "guest's Bader volume, Å³": 9.7, "guest's moment, μB": 0.0, "relaxation volume, Å³": 6.7, "those distances in the perfect crystal, Å": {"N": [2.12, 2.12, 2.12, 2.12, 2.12, 2.12]}, "guest's distance from the site, Å": 0.0, "largest move of a host atom, Å": 0.08, "strain energy of the fixed cell, eV": 0.03, "atoms around the guest (x y z from it, Å)": "N 0.00 2.14 0.00; N 2.14 0.00 0.00; N 0.00 -2.14 0.00; N 0.00 0.00 2.14; N 0.00 0.00 -2.14; N -2.14 0.00 0.00; Ti 0.00 2.17 -2.17; Ti 2.17 0.00 -2.17; Ti -2.17 2.17 0.00; Ti 0.00 -2.17 2.17; Ti 2.17 -2.17 0.00; Ti -2.17 0.00 2.17; Ti 2.17 2.17 0.00; Ti 2.17 0.00 2.17; Ti 0.00 2.17 2.17; Ti -2.17 0.00 -2.17; Ti 0.00 -2.17 -2.17; Ti -2.17 -2.17 0.00"}}, "on the N site": {"solution energy, eV": {"against pure N": {"r²SCAN": 11.84, "PBEsol": 11.31, "RPBE": 10.47, "optB86b-vdW": 11.27}, "Ti-rich (where N vacancies cost nothing)": {"r²SCAN": 8.83, "PBEsol": 8.54, "RPBE": 8.42, "optB86b-vdW": 8.34}, "N-rich (where Ti vacancies cost nothing)": {"r²SCAN": 11.04, "PBEsol": 11.08, "RPBE": 10.19, "optB86b-vdW": 10.86}}, "agreement": "r²SCAN, PBEsol, RPBE and optB86b-vdW put its value against pure N from 10.47 to 11.84 eV, a spread of 12% of r²SCAN's value.", "in r²SCAN": {"guest's nearest atoms' distances, Å": {"Ti": [2.4, 2.4, 2.4, 2.4, 2.4, 2.4], "N": [3.03, 3.03, 3.03, 3.03, 3.03, 3.04, 3.04, 3.04, 3.04, 3.04, 3.04, 3.04]}, "guest's Bader charge, e": -0.78, "guest's Bader volume, Å³": 18.5, "guest's moment, μB": 0.0, "relaxation volume, Å³": 20.9, "those distances in the perfect crystal, Å": {"Ti": [2.12, 2.12, 2.12, 2.12, 2.12, 2.12]}, "guest's distance from the site, Å": 0.0, "largest move of a host atom, Å": 0.28, "strain energy of the fixed cell, eV": 0.33, "atoms around the guest (x y z from it, Å)": "Ti 0.00 0.00 -2.40; Ti 0.00 2.40 0.00; Ti -2.40 0.00 0.00; Ti 2.40 0.00 0.00; Ti 0.00 -2.40 0.00; Ti 0.00 0.00 2.40; N -2.15 0.00 -2.14; N 2.15 2.14 0.00; N 0.00 -2.15 -2.14; N 0.00 2.15 -2.15; N 0.00 2.15 2.15; N -2.15 -2.15 0.00; N -2.15 2.15 0.00; N 2.15 0.00 -2.15; N 2.15 0.00 2.15; N -2.15 0.00 2.15; N 2.15 -2.15 0.00; N 0.00 -2.15 2.15"}}, "added, as an interstitial": {"solution energy, eV": {"r²SCAN": 15.27, "PBEsol": 14.73, "RPBE": 14.12, "optB86b-vdW": 14.63}, "agreement": "r²SCAN, PBEsol, RPBE and optB86b-vdW put it from 14.12 to 15.27 eV, a spread of 8% of r²SCAN's value.", "in r²SCAN": {"form": "The guest is on a site of N, 0.22 Å from its centre. Empty or shared site: N (2.8 Å from the guest). An atom of N (2.8 Å from the guest) lies off the sites, 1.33 Å from an atom of N. An atom of N (2.8 Å from the guest) lies off the sites, 1.33 Å from an atom of N.", "guest's nearest atoms' distances, Å": {"Ti": [2.4, 2.4, 2.41, 2.41, 2.48, 2.48], "N": [2.82, 2.82, 2.96, 2.96, 2.97, 2.97, 3.12, 3.12]}, "guest's Bader charge, e": -0.77, "guest's Bader volume, Å³": 18.8, "guest's moment, μB": 0.0, "relaxation volume, Å³": 31.6, "atoms around the guest (x y z from it, Å)": "Ti -2.39 0.19 0.18; Ti 2.39 0.18 0.18; Ti 0.02 -2.36 0.48; Ti 0.01 0.48 -2.36; Ti 0.00 0.20 2.47; Ti 0.00 2.47 0.20; N 0.00 -1.47 -2.40; N 0.00 -2.40 -1.47; N -2.16 -2.02 0.22; N -2.16 0.22 -2.02; N 2.17 0.22 -2.02; N 2.17 -2.02 0.22; N 0.01 -1.98 2.41; N 0.00 2.41 -1.98; N -2.14 0.16 2.30; N -2.14 2.30 0.16; N 2.15 2.30 0.16; N 2.15 0.16 2.30; N 0.00 2.28 2.28; Ti -2.03 -1.94 -1.94; Ti 2.04 -1.95 -1.95", "strain energy of the fixed cell, eV": 0.76}}}, "compared": {"Ti-rich (where N vacancies cost nothing)": {"lowest of these sites": {"r²SCAN": "Ti site", "PBEsol": "Ti site", "RPBE": "Ti site", "optB86b-vdW": "Ti site"}, "each route's highest saddle over the guest on its lowest site, eV": {"as an interstitial": {"r²SCAN": 11.04, "PBEsol": 11.0, "RPBE": 10.28, "optB86b-vdW": 10.58}, "by N vacancies": {"r²SCAN": 5.68, "PBEsol": 5.58, "RPBE": 5.26, "optB86b-vdW": 5.18}}, "lowest of these routes": {"r²SCAN": "by N vacancies", "PBEsol": "by N vacancies", "RPBE": "by N vacancies", "optB86b-vdW": "by N vacancies"}}, "N-rich (where Ti vacancies cost nothing)": {"lowest of these sites": {"r²SCAN": "Ti site", "PBEsol": "Ti site", "RPBE": "Ti site", "optB86b-vdW": "Ti site"}, "each route's highest saddle over the guest on its lowest site, eV": {"as an interstitial": {"r²SCAN": 13.25, "PBEsol": 13.54, "RPBE": 12.05, "optB86b-vdW": 13.1}, "by N vacancies": {"r²SCAN": 12.33, "PBEsol": 13.19, "RPBE": 10.55, "optB86b-vdW": 12.73}}, "lowest of these routes": {"r²SCAN": "by N vacancies", "PBEsol": "by N vacancies", "RPBE": "by N vacancies", "optB86b-vdW": "by N vacancies"}}}, "run_times": ["r²SCAN relaxation of the perfect supercell, in our DFT code (128 atoms): 56 s on 16 vCPUs (AMD EPYC).", "r²SCAN single points at the full cutoff, on the fine mesh with a search for lower electronic states, and on the coarse mesh, in our DFT code, 6 runs (128 to 129 atoms): 344 to 810 s each on 32 vCPUs (AMD EPYC, AMD EPYC 9755).", "single points in PBEsol, RPBE, optB86b-vdW, in our DFT code, 4 runs (128 to 129 atoms): 128 to 494 s each on 8 vCPUs (AMD EPYC, Intel Xeon).", "relaxations of a reference crystal or molecule in each functional, in our DFT code, 8 runs (2 to 4 atoms): 6 to 29 s each on 8 vCPUs (AMD EPYC).", "a search for single sites' forms with the learned potential PET-OMat-S 1.0, which only proposes structures, 2 runs (128 atoms): 51 to 62 s each on 4 vCPUs (Intel Xeon).", "r²SCAN relaxations of one site, in our DFT code, 2 runs (128 atoms): 104 to 128 s each on 8 vCPUs (AMD EPYC).", "a search for forms and paths with the learned potential PET-OMat-S 1.0, which only proposes structures (129 atoms): 4,565 s on 8 vCPUs (AMD EPYC).", "a stretch of the search for the lowest path, which is many r²SCAN relaxations and elastic bands, in our DFT code, 5 runs (129 atoms): 1,647 to 3,497 s each on 16 vCPUs (AMD EPYC, Intel Xeon)."]}